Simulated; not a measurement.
{"formula": "SrPt2Zn5", "space_group": "Immm", "property": "Bader charges", "method": {"name": "r²SCAN, with Bader's analysis of the density", "program": "our DFT code", "known_error": "In our tests on over 100 crystals, our DFT code's and VASP's mean charges of an element differed by 0.01 e in the median, and by about 0.3 e at most, in perchlorates, where our DFT code's match a calculation with all the electrons."}, "notes": ["A Bader charge is not an oxidation state: in a salt it's usually smaller, and in an alloy it also counts how the atoms share the space.", "Our own script averages the atoms' charges, and gives any maximum of the density on a bond between two like atoms of a non-metal or metalloid to those atoms.", "Electrons between the atoms, as in an electride, count as an atom's unless the density has a maximum there.", "The values leave out spin–orbit coupling."], "values": {"mean_charges_e": {"Sr": 1.42, "Pt": -1.31, "Zn": 0.24}, "mean_basin_volumes_Å3": {"Sr": 19.0, "Pt": 25.1, "Zn": 16.0}}, "structure": {"cell": {"a": 4.068, "b": 7.349, "c": 9.974}, "sites": [["Sr", "2a", 0, 0, 0], ["Pt", "4j", 0.5, 0, 0.2534], ["Zn", "2d", 0.5, 0, 0.5], ["Zn", "8l", 0, 0.1841, 0.3461]], "relaxed_in": "r²SCAN", "starting_structure": "a calculated one from the Alexandria database"}, "ground_state": {"method": "r²SCAN", "program": "our DFT code", "energy_above_hull_meV_per_atom": 68, "magnetic_order": "none"}, "run_times": {"this_property": ["Our DFT code, r²SCAN single point with Bader charges (8 atoms, 576 k-points): 31 s on 4 vCPUs (AMD EPYC)."]}}